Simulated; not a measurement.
{"formula": "Ba2ZnIn3Sn4", "space_group": "P-4m2", "property": "relaxed structure and formation energy", "method": {"name": "r²SCAN", "program": "dft", "known_error": "On alloys and other crystals with few anions or none in our tests, it missed measured formation enthalpies by 0.05 eV per atom and volumes by 1.5% on average. Its competing phases and elements may have used any of our builds. Put on one zero, their energies agreed within 0.13 meV per atom in nine of ten, but about one magnetic run in fifty ended in another state."}, "notes": ["A learned potential took the relaxation's first steps, and DFT finished it. No distortion of lower symmetry was looked for, except any that an order of spins or orbitals brings, so the crystal may be unstable against one.", "The values with spin–orbit coupling rest on a further run, with no atom moved. All the others leave it out.", "The hull is built from a list of measured and predicted phases of these elements, in the same method. Most of those were relaxed by a learned potential and then loosely by DFT, which in a few left the potential's cell as it was.", "The states at the Fermi level are averaged over about 0.1 eV.", "A label such as In1 counts that element's sites, in the structure's order.", "Our list of phases has no other structure of this formula, so none was compared.", "r²SCAN puts grey tin, the reference for Sn, about 0.1 eV per atom too far below white tin, the metal (against the real difference in Mehl et al., arXiv:2010.07168). So a metal's formation energy can be about 0.1 eV too high for each Sn atom, as our fit to measured intermetallics also finds, with a wide scatter. That changes its energy above the hull only where elemental Sn is a competing phase."], "values": {"formation_energy_eV_per_atom": -0.425, "energy_above_hull_meV_per_atom": 41, "cohesive_energy_eV_per_atom": 3.0, "band_gap_eV": 0.0, "states_at_fermi_level_per_eV_per_atom": 0.26, "unenhanced_sommerfeld_coefficient_mJ_per_K2_per_mol_of_atoms": 0.61, "density_g_per_cm3": 6.35, "volume_Å3_per_atom": 30.33, "magnetic_order": "none", "formation_energy_with_spin_orbit_eV_per_atom": -0.427, "band_gap_with_spin_orbit_eV": 0.0, "states_at_fermi_level_with_spin_orbit_per_eV_per_atom": 0.27, "dimensions_of_bonding": 3, "is_polar": false, "nearest_neighbours_Å": {"In–Sn": 2.84, "Zn–Sn": 2.92, "Ba–Zn": 3.76}, "neighbours": {"Ba": "2 Zn at 3.76 Å, 6 In (2 at 3.76 and 4 at 3.97 Å) and 9 Sn (4 at 3.85, 4 at 3.97 and 1 at 3.98 Å)", "Zn": "4 Sn at 2.92 Å, 4 In at 3.71 Å and 4 Ba at 3.76 Å", "In1": "4 Sn at 2.92 Å, 4 Zn at 3.71 Å and 4 Ba at 3.76 Å", "In2": "5 Sn (1 at 2.84 and 4 at 2.97 Å) and 4 Ba at 3.97 Å", "Sn1 and Sn2": "4 In at 2.97 Å, 4 Sn at 3.71 Å and 4 Ba at 3.85 Å", "Sn3": "3 In (1 at 2.84 and 2 at 2.92 Å), 2 Zn at 2.92 Å and 5 Ba (4 at 3.97 and 1 at 3.98 Å)"}, "lowest_mixture_of_other_formulas": [{"formula": "BaIn4", "space_group": "I4/mmm", "share_of_atoms": 0.375, "formation_energy_eV_per_atom": -0.513, "structure_is_from": "the Materials Project"}, {"formula": "BaZn2Sn2", "space_group": "P4/nmm", "share_of_atoms": 0.25, "formation_energy_eV_per_atom": -0.467, "structure_is_from": "the Materials Project"}, {"formula": "BaSn2", "space_group": "P-3m1", "share_of_atoms": 0.225, "formation_energy_eV_per_atom": -0.696, "structure_is_from": "the Materials Project"}, {"formula": "Sn", "share_of_atoms": 0.15}], "energy_above_that_mixture_meV_per_atom": 41}, "structure": {"cell": {"a": 5.245, "c": 11.028}, "sites": [["Ba", "2g", 0, 0.5, 0.2441], ["Zn", "1a", 0, 0, 0], ["In", "1b", 0.5, 0.5, 0], ["In", "2g", 0, 0.5, 0.6262], ["Sn", "1c", 0.5, 0.5, 0.5], ["Sn", "1d", 0, 0, 0.5], ["Sn", "2g", 0, 0.5, 0.8834]], "relaxed_in": "r²SCAN", "before_relaxation": {"source": "a calculated one from the Alexandria database", "space_group": "P-4m2", "cell": {"a": 5.289, "c": 11.119}, "sites": [["Ba", "2g", 0, 0.5, 0.2451], ["Zn", "1a", 0, 0, 0], ["In", "1b", 0.5, 0.5, 0], ["In", "2g", 0, 0.5, 0.6269], ["Sn", "1c", 0.5, 0.5, 0.5], ["Sn", "1d", 0, 0, 0.5], ["Sn", "2g", 0, 0.5, 0.8841]]}}, "notes_on_the_results": {"notes": ["The formation energy is relative to bcc Ba, hcp Zn, tetragonal In and grey Sn.", "No moments survive from a start with parallel spins."]}, "run_times": {"relaxation_and_ground_state": ["The learned potential PET-MAD, first guess at the structure, which DFT may not use (10 atoms): 17 s on 4 vCPUs (AMD EPYC).", "r²SCAN single point, 4 runs (10 atoms): from 11 s (100 k-points, light settings) to 21 s (294 k-points) on 4 vCPUs (AMD EPYC), summing to 69 s.", "r²SCAN relaxation, 2 runs (10 atoms, 5 steps): 11 s (128 k-points) and 17 s (294 k-points) on 16 vCPUs (AMD EPYC).", "r²SCAN single point with band energies (10 atoms, 144 k-points, bands at 91 k-points): 12 s on 16 vCPUs (AMD EPYC).", "r²SCAN single point with density of states (10 atoms, 64 k-points, 512-point k-mesh for the density of states): 27 s on 4 vCPUs (AMD EPYC).", "r²SCAN+SOC single point with density of states (10 atoms, 64 k-points, 512-point k-mesh for the density of states): 36 s on 16 vCPUs (AMD EPYC).", "Together these used 28 vCPU-minutes."]}}